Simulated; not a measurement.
{"formula": "AuInGa", "space_group": "P4/nmm", "property": "Bader charges", "method": {"name": "r²SCAN, with Bader's analysis of the density", "program": "our DFT code", "known_error": "In our tests on over 100 crystals, our DFT code's and VASP's mean charges of an element differed by 0.01 e in the median, and by about 0.3 e at most, in perchlorates, where our DFT code's match a calculation with all the electrons."}, "notes": ["A Bader charge is not an oxidation state: in a salt it's usually smaller, and in an alloy it also counts how the atoms share the space.", "Our own script averages the atoms' charges, and gives any maximum of the density on a bond between two like atoms of a non-metal or metalloid to those atoms.", "Electrons between the atoms, as in an electride, count as an atom's unless the density has a maximum there.", "The values leave out spin–orbit coupling."], "structure": {"origin_choice": 2, "cell": {"a": 4.495, "c": 6.321}, "sites": [["Au", "2c", 0.25, 0.25, 0.2761], ["In", "2a", 0.75, 0.25, 0], ["Ga", "2b", 0.75, 0.25, 0.5]], "relaxed_in": "r²SCAN", "starting_structure": "a calculated one from the Open Quantum Materials Database"}, "values": {"mean_charges_e": {"Au": -1.1, "In": 0.54, "Ga": 0.56}, "mean_basin_volumes_Å3": {"Au": 25.5, "In": 21.5, "Ga": 16.9}}, "ground_state": {"method": "r²SCAN", "program": "our DFT code", "energy_above_hull_meV_per_atom": 16, "magnetic_order": "none"}, "run_times": {"this_property": ["Our DFT code, r²SCAN single point with Bader charges (6 atoms, 720 k-points): 17 s on 4 vCPUs (AMD EPYC)."]}}